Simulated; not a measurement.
{"formula": "Sc8RuZn2", "space_group": "C2/m", "property": "orbital make-up of the electronic states", "method": {"name": "r²SCAN, with Löwdin's projections of the states", "program": "our DFT code", "known_error": "In our tests on 61 crystals, our DFT code and VASP agreed within 0.05 eV on a centre and 1 point on a share nine times in ten, but another choice of orbitals often changes a share by 10 to 60% of itself, and typically moves a centre by 0.1 eV, or by 0.3 for an early metal's d and 0.7 for a metal's p."}, "notes": ["Our DFT code projects the states on free atoms' orbitals, made orthogonal by Löwdin's method, and our own script averages over energy, so counts and shares are approximate.", "A shell's centre is the mean energy of the middle 80% of its filled states, over all its element's atoms, and its marks are the means around their 10% and 90% points. Its count includes its share of the bonds, so a formally empty shell has one too.", "In our tests against measurement (in arXiv:1505.05245 and arXiv:2007.11150), r²SCAN put the d states of Zn and Cd 1.6 to 3.2 eV too high.", "Energies are from the Fermi level, and states are counted down to −12 eV, or −17 for Sc 3d and Zn 3d. A shell may have gaps between its marks, so its centre is a mean and needn't be a level. Weight in a distant band can pull a mark far out, and the centre too.", "Densities of states are of both spins, and are converged to about 5%, except beside narrow peaks and in dips. Those at the Fermi level are averaged over about 0.1 eV, so beside a steep edge they take in its tail.", "The rest of the states lies in shells that aren't named, such as most elements' outer s, or in no orbital, as between the atoms. Most metals' empty p shells aren't projected on, so their neighbours' counts and shares take in part of that weight.", "The d shell of Sc is wide enough to take in part of the neighbours' states, so its weight in the filled states and at the Fermi level can be too high."], "caution": "The crystal's structure or ground state is in some doubt; see the notes after the results.", "structure": {"cell": {"a": 16.03, "b": 4.826, "c": 6.315, "beta": 109.76}, "sites": [["Sc", "4i", 0.0918, 0, 0.438], ["Sc", "4i", 0.161, 0, 0.9651], ["Sc", "4i", 0.3057, 0, 0.7034], ["Sc", "4i", 0.4765, 0, 0.213], ["Ru", "2a", 0, 0, 0], ["Zn", "4i", 0.3194, 0, 0.2944]], "relaxed_in": "r²SCAN", "starting_structure": "a calculated one from the Alexandria database"}, "values": {"filled_shells": {"Sc 3d": {"electrons_per_atom": 1.9, "centre_eV": -1.42, "lower_mark_eV": -3.2, "upper_mark_eV": -0.4}, "Ru 4d": {"electrons_per_atom": 7.5, "centre_eV": -2.42, "lower_mark_eV": -2.9, "upper_mark_eV": -1.7}, "Zn 3d": {"electrons_per_atom": 9.9, "centre_eV": -7.36, "lower_mark_eV": -7.4, "upper_mark_eV": -7.3}}, "states_at_the_fermi_level_per_eV_per_atom": 0.55, "mean_states_per_eV_per_atom_in_ranges_from_the_fermi_level": {"−1.5 to 0 eV": 0.79, "−0.3 to 0 eV": 0.48, "0 to 0.3 eV": 0.72, "0 to 1.5 eV": 1.31}, "shares_at_the_fermi_level_percent": {"Sc 3d": 79, "Ru 4d": 3, "the rest": 17}, "states_at_the_fermi_level_per_eV_per_atom_of_its_element": {"Sc 3d": 0.59, "Ru 4d": 0.17, "Zn 3d": 0.013}}, "ground_state": {"method": "r²SCAN", "program": "our DFT code", "energy_above_hull_meV_per_atom": 15, "magnetic_order": "ferromagnetic", "kind_of_order_is_decided_in_this_method": false}, "notes_on_the_results": {"notes": ["Within 1.5 eV of the Fermi level the density of states, per eV and atom and averaged over about 0.1 eV, is highest (1.56) at +1.20 eV. Within 1.5 eV of the Fermi level it is lowest (0.42) at −0.25 eV.", "The remaining notes are on the crystal's structure and ground state.", "The magnetic order is undecided, since the lowest states are too close to rank with confidence. DFT often gives a metal weak moments that the real one lacks, so this one's may not be real."]}, "run_times": {"this_property": ["Our DFT code, r²SCAN single point with density of states (11 atoms, 384 k-points, 2,156-point k-mesh for the density of states, spin-polarised): 2.5 min on 16 vCPUs (AMD EPYC)."]}}